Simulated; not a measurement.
{"formula": "BaPt(SO4)2", "space_group": "C2/m", "property": "Seebeck coefficient against doping and temperature", "of": {"carriers": "holes"}, "method": {"name": "Boltzmann equation at a constant relaxation time, on HSE06's bands with spin–orbit coupling, as our own script fitted them to its levels and r²SCAN's", "program": "The DFT code and BoltzTraP2 26.3.1", "known_error": "In our only tests with gaps over 1 eV in r²SCAN, on three oxides and TiCoSb, whose gaps reach 2.2 eV, it fell short of all 14 measured coefficients, typically by a third."}, "notes": ["BoltzTraP2 interpolated the bands from 197 k-points that symmetry leaves distinct, and misses further points near the edges by about 1 meV.", "Each mass is that of one parabolic band with as many holes and the same conductivity or Seebeck coefficient.", "While one sign of carrier conducts, the coefficient depends on how the relaxation time changes with energy, and not on its length. The second set of values has scattering in proportion to the density of states, which in doped crystals missed measurements by more, nearly always falling short, and sometimes had the wrong sign.", "Doping only moves the Fermi level in the static crystal's bands, which is crude at 10²¹ per cm³. Phonon drag and polarons are left out, and whether the crystal can be so doped or so heated isn't calculated.", "The remaining notes are on the crystal's structure and ground state.", "In our tests on compounds of Rh, Ir, Pd, Pt or Au with oxygen or a halogen, the gap in r²SCAN was typically 30 to 50% narrower than HSE06's, which may itself be too wide."], "caution": "Some of these results are doubtful; see the notes after them.", "values": {"net_doping_per_cm3": [1e+18, 1e+19, 1e+20, 1e+21], "seebeck_coefficient_microvolt_per_K": {"300 K": [752, 554, 355, 151], "600 K": [781, 582, 383, 179], "900 K": [800, 602, 403, 201]}, "seebeck_coefficient_with_scattering_by_density_of_states_microvolt_per_K": {"300 K": [768, 570, 372, 172], "600 K": [791, 592, 393, 188], "900 K": [804, 606, 407, 204]}, "seebeck_coefficient_by_axis_microvolt_per_K": {"best conducting": {"300 K": [757, 558, 359, 155], "600 K": [782, 584, 385, 180], "900 K": [800, 602, 403, 201]}, "second": {"300 K": [678, 479, 279, 66], "600 K": [739, 540, 342, 149], "900 K": [792, 594, 396, 204]}, "third": {"300 K": [743, 544, 347, 154], "600 K": [824, 625, 427, 231], "900 K": [844, 645, 447, 247]}}, "conductivity_over_relaxation_time_1e18_per_ohm_m_s": {"300 K": [0.0045, 0.045, 0.45, 4.2], "600 K": [0.0035, 0.035, 0.35, 3.2], "900 K": [0.0026, 0.026, 0.26, 2.4]}, "conductivity_over_relaxation_time_by_axis_1e18_per_ohm_m_s": {"best conducting": {"300 K": [0.013, 0.13, 1.3, 12], "600 K": [0.01, 0.1, 1.0, 9.3], "900 K": [0.0076, 0.076, 0.76, 7.0]}, "second": {"300 K": [0.00081, 0.008, 0.077, 0.49], "600 K": [0.00037, 0.0037, 0.036, 0.28], "900 K": [0.00025, 0.0025, 0.025, 0.22]}, "third": {"300 K": [3.5e-05, 0.00035, 0.0035, 0.03], "600 K": [3.2e-05, 0.00032, 0.0031, 0.03], "900 K": [2.9e-05, 0.00029, 0.0029, 0.029]}}, "fermi_level_below_the_valence_band_top_eV": {"300 K": [-0.18, -0.12, -0.06, 0.01], "600 K": [-0.39, -0.28, -0.16, -0.02], "900 K": [-0.62, -0.45, -0.27, -0.08]}, "conductivity_mass_in_electron_masses": {"300 K": [6.2, 6.2, 6.3, 6.7], "600 K": [8.1, 8.1, 8.1, 8.8], "900 K": [11, 11, 11, 12]}, "seebeck_mass_in_electron_masses": {"300 K": [7.4, 7.4, 7.3, 6.2], "600 K": [4.6, 4.6, 4.6, 4.0], "900 K": [3.6, 3.6, 3.6, 3.2]}, "highest_power_factor_over_relaxation_time_1e10_W_per_m_K2_s": {"300 K": 10, "600 K": 10, "900 K": 9.7}, "doping_at_that_power_factor_per_cm3": {"300 K": 7e+20, "600 K": 8e+20, "900 K": 1e+21}, "seebeck_coefficient_at_that_power_factor_microvolt_per_K": {"300 K": 190, "600 K": 197, "900 K": 201}, "gap_of_these_bands_eV": 3.75}, "structure": {"cell": {"a": 10.57, "b": 5.048, "c": 8.212, "beta": 119.53}, "sites": [["Ba", "2a", 0, 0, 0], ["Pt", "2c", 0, 0, 0.5], ["S", "4i", 0.406, 0, 0.23], ["O", "4i", 0.2853, 0, 0.2657], ["O", "4i", 0.3672, 0, 0.032], ["O", "8j", 0.0027, 0.2592, 0.3145]], "relaxed_in": "r²SCAN", "starting_structure": "a calculated one from the Alexandria database"}, "ground_state": {"method": "r²SCAN", "program": "dft", "energy_above_hull_meV_per_atom": 30, "magnetic_order": "none"}, "notes_on_the_results": {"notes": ["The holes are so heavy that they may hop rather than move in bands, which the calculation assumes.", "The bands are r²SCAN's, corrected by a fit to HSE06's own levels at 49 k-points. Near the edges the fit misses a point that is left out of it by about 3 meV, on average.", "The bands have a gap of 3.75 eV, against a gap of 2.22 eV in r²SCAN with spin–orbit coupling.", "Within 0.3 eV of their top, the valence bands have maxima at the zone-boundary point k = (0.5, 0.5, −0.5) (one valley) and at the zone-boundary point k = (0.5, 0.5, −0.5) (one valley, 0.21 eV lower). Here k is in the reciprocal axes of the conventional cell. Valleys with a barrier of under 15 meV between them count as one.", "The values without an axis are for grains of all orientations side by side. In so low a symmetry the axes are the conductivity's principal ones, which are found anew at each doping and temperature. It can conduct under 5% as well along the second and along the third as it does at best, so the coefficient there is of little use.", "The highest power factor is sought among the dopings of 10¹⁷ to 10²¹ per cm³ that give the coefficient the carriers' own sign, and leave the Fermi level within 0.5 eV of the gap. At 900 K it is still rising at one of those limits."]}, "run_times": {"this_property": ["r²SCAN+SOC single point with band energies, 3 runs (12 atoms, 60 k-points): from 10 s (bands at 11 k-points) to 35 s (bands at 163 k-points) on 16 vCPUs (AMD EPYC), summing to 65 s.", "Gaussian-process model of a hybrid's correction to the bands, 3 runs: 1 to 2 s each on 4 vCPUs (Intel Xeon), summing to 4 s.", "HSE06+SOC single point with band energies, 2 runs (12 atoms, 24 k-points, light settings): 39 s (bands at 17 k-points) and 60 s (bands at 21 k-points) on 16 vCPUs (AMD EPYC).", "BoltzTraP2, band interpolation and Boltzmann transport (12 atoms, 4 bands, 197 irreducible k-points): 3 s on 4 vCPUs (Intel Xeon).", "BoltzTraP2, band interpolation and search for valleys (12 atoms, 4 bands, 197 irreducible k-points): 2 s on 4 vCPUs (Intel Xeon).", "Together these used 44 vCPU-minutes."]}}